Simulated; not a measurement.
{"formula": "RbK2Au3P2", "space_group": "R-3m", "property": "Bader charges", "method": {"name": "r²SCAN+rVV10, with Bader's analysis of the density", "program": "our DFT code", "known_error": "In our tests on over 100 crystals, our DFT code's and VASP's mean charges of an element differed by 0.01 e in the median, and by about 0.3 e at most, in perchlorates, where our DFT code's match a calculation with all the electrons."}, "notes": ["A Bader charge is not an oxidation state: in a salt it's usually smaller, and in an alloy it also counts how the atoms share the space.", "Our own script averages the atoms' charges, and gives any maximum of the density on a bond between two like atoms of a non-metal or metalloid to those atoms.", "The values leave out spin–orbit coupling.", "The remaining notes are on the crystal's structure and ground state.", "The gap in r²SCAN+rVV10 is typically 20 to 30% too narrow, by our tests.", "With spin–orbit coupling a gap in r²SCAN+rVV10 is usually too narrow, so it needn't be nearer the real one than the gap without."], "values": {"mean_charges_e": {"Rb": 0.79, "K": 0.78, "Au": -0.36, "P": -0.64}, "mean_basin_volumes_Å3": {"Rb": 29.0, "K": 20.9, "Au": 26.6, "P": 30.3}}, "structure": {"cell": {"a": 6.089, "c": 19.733}, "sites": [["Rb", "3a", 0, 0, 0], ["K", "6c", 0, 0, 0.4128], ["Au", "9d", 0.5, 0, 0.5], ["P", "6c", 0, 0, 0.2498]], "relaxed_in": "r²SCAN+rVV10", "starting_structure": "a calculated one, made by putting other elements into a structure from the Materials Project or the Crystallography Open Database and relaxing it with the learned potential PET-OMat"}, "ground_state": {"method": "r²SCAN+rVV10", "program": "our DFT code", "energy_above_hull_meV_per_atom": 0, "magnetic_order": "none"}, "run_times": {"this_property": ["Our DFT code, r²SCAN+rVV10 single point with Bader charges (8 atoms, 196 k-points): 26 s on 4 vCPUs (Intel Xeon)."]}}